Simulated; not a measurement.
{"formula": "Ag2PdBr4", "space_group": "Cmce", "property": "Bader charges", "method": {"name": "r²SCAN+rVV10, with Bader's analysis of the density", "program": "our DFT code", "known_error": "In our tests on over 100 crystals, our DFT code's and VASP's mean charges of an element differed by 0.01 e in the median, and by about 0.3 e at most, in perchlorates, where our DFT code's match a calculation with all the electrons."}, "notes": ["A Bader charge is not an oxidation state: in a salt it's usually smaller, and in an alloy it also counts how the atoms share the space.", "Our own script averages the atoms' charges, and gives any maximum of the density on a bond between two like atoms of a non-metal or metalloid to those atoms.", "The remaining notes are on the crystal's structure and ground state.", "r²SCAN+rVV10 puts Cu's and Ag's filled d levels too high, so such a compound's gap is typically 1 to 2 eV too narrow, and can close."], "values": {"mean_charges_e": {"Ag": 0.53, "Pd": 0.48, "Br": -0.38}, "mean_basin_volumes_Å3": {"Ag": 20.0, "Pd": 18.6, "Br": 30.3}}, "structure": {"cell": {"a": 10.715, "b": 8.251, "c": 8.186}, "sites": [["Ag", "8e", 0.25, 0.232, 0.25], ["Pd", "4a", 0, 0, 0], ["Br", "8d", 0.2298, 0, 0], ["Br", "8f", 0, 0.2013, 0.7783]], "relaxed_in": "r²SCAN+rVV10", "starting_structure": "a calculated one from the Open Quantum Materials Database"}, "ground_state": {"method": "r²SCAN+rVV10", "program": "our DFT code", "energy_above_hull_meV_per_atom": 15, "magnetic_order": "none"}, "run_times": {"this_property": ["Our DFT code, r²SCAN+rVV10 single point with Bader charges (14 atoms, 128 k-points): 24 s on 16 vCPUs (Intel Xeon)."]}}